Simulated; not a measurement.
{"formula": "Hf2TeS6", "space_group": "C2/m", "property": "point defect", "of": {"defect": "Al on Hf's site"}, "method": {"name": "r²SCAN+rVV10 supercell at one k-point, searched from several starting structures in PBEsol, corrected for its size, and set against HSE06's band edges", "program": "VASP 6.6.1, with our DFT code for the band edges and the permittivity, and pydefect 0.10.1 for the correction", "known_error": "Twenty-four acceptors' levels were 0.26 eV from measured ones on average, and mostly too deep; formation energies were 0.5 eV off for Schottky and Frenkel pairs, nearly all in halides, and a like calculation of neutral oxygen vacancies was 0.8 eV off."}, "notes": ["Charges from +1 to −1 were calculated, in a supercell of 54 atoms whose images lie 11.0 Å apart. There, at one mean-value k-point, away from Γ, VASP relaxed eight defect structures with PBEsol, and then, with r²SCAN+rVV10, the best at each charge that the defect held. A relaxation stops, often at its first step in the second functional, once it is predicted to gain under 4 meV more in the first or 8 meV in the second, and that gain is counted. One that runs out of steps may have up to 50 meV left. The size correction (after Kumagai and Oba) uses a static permittivity of 5 to 137 by axis.", "Only the nearest neighbours are listed, so longer bonds may be left out.", "The remaining notes are on the crystal's structure and ground state.", "The gap in r²SCAN+rVV10 is typically 20 to 30% too narrow, by our tests."], "caution": "Some of these results are doubtful; see the notes after them.", "structure": {"cell": {"a": 16.123, "b": 3.676, "c": 7.354, "beta": 102.36}, "sites": [["Hf", "4i", 0.3307, 0, 0.6625], ["Te", "2a", 0, 0, 0], ["S", "4i", 0.1673, 0, 0.0951], ["S", "4i", 0.1698, 0, 0.5785], ["S", "4i", 0.4932, 0, 0.7389]], "relaxed_in": "r²SCAN+rVV10", "starting_structure": "a calculated one from the Alexandria database"}, "values": {"host_band_gap_eV": 1.75, "stable_charges": [0, -1], "further_charges_may_be_stable": true, "transition_levels": [{"charges": "0/-1", "above_valence_band_eV": null, "below_conduction_band_eV": null}], "formation_energy_with_fermi_level_at_valence_band_top_eV": {"0": null, "-1": 1.09}, "formation_energy_with_fermi_level_in_mid_gap_eV": 0.22, "growth_for_these_energies": {"favours_the_defect": "most", "chemical_potentials_from_elements_at_0_K_eV": {"Al": -3.15, "Hf": -5.57}, "in_equilibrium_with": ["the phases into which the crystal would decompose, in its place", "elemental S", "solid HfS₃ from the Materials Project", "solid Al₂S₃ from the Materials Project"]}}, "ground_state": {"method": "r²SCAN+rVV10", "program": "our DFT code", "energy_above_hull_meV_per_atom": 71, "magnetic_order": "none"}, "notes_on_the_results": {"notes": ["Aligned by the mean electrostatic potential, HSE06's valence-band top lies 0.18 eV below r²SCAN+rVV10's, and its conduction-band bottom 0.21 eV above r²SCAN+rVV10's, whose gap is 1.36 eV with the supercell's settings. These values leave out spin–orbit coupling, which hardly changes the ground state's gap. Unless it is said below, a deep level stays put while those edges move, so its depth changes by that edge's shift.", "The level (0/−1) isn't settled: at a charge of 0, the search for a trapped hole found only one that has at most a quarter of its orbital on any one atom, and whose depth this method can't give. It isn't known whether the defect can turn positive.", "At a charge of −1, it has 6 S at 2.42 to 2.50 Å, where Hf had 6 S at 2.55 Å.", "These energies put the crystal 71 meV per atom above its competing phases of other formulas, so it is taken as level with them, which narrows the chemical potentials' range or fixes them.", "These further numbers aren't settled. A state at a charge of 0 isn't counted, since a carrier might trap itself more deeply. If it is counted, then by r²SCAN+rVV10's own states, at +1, 0 and −1, (0/−1) lies 0.02 eV above the valence-band top. At a charge of 0 the search for a trapped hole found one that is bound by 0.18 eV, but only 10% of it lies on its leading atom. The distortion that traps the hole costs 0.32 eV, so that its light would peak at 1.25 eV.", "These numbers aren't settled, and are only for information. With the Fermi level at the valence-band top, the formation energy came out at 1.08 eV or less at a charge of 0. A bound isn't a run's energy, but that of the next charge with a weakly bound carrier added.", "With the Fermi level at the valence-band top, the formation energy is 1.44 eV at a charge of +1. By these runs that charge is never stable, and in a larger cell the defect may not keep it.", "With the Fermi level less than 0.66 eV below the conduction-band bottom its energy is below zero, so it would form until it had pushed the Fermi level back. No growth is in equilibrium with so unstable a crystal. Its own atoms' chemical potentials are on average 0.07 eV higher than those that are used, and one element's may be many times that, which would shift the formation energies, but not the levels."]}, "run_times": {"this_property": ["Our DFT code, r²SCAN single point, 2 runs (9 atoms): 9 s (36 k-points) and 13 s (200 k-points) on 4 vCPUs (AMD EPYC).", "Our DFT code, r²SCAN single point with band energies, 3 runs (9 atoms, 36 k-points): from 11 s (bands at 25 k-points) to 22 s (bands at 110 k-points) on 4 vCPUs (AMD EPYC), summing to 48 s.", "Our DFT code, HSE06 single point with band energies (9 atoms, 80 k-points, bands at 4 k-points): 97 s on 16 vCPUs (AMD EPYC).", "Our DFT code, r²SCAN single point with band energies (9 atoms, 96 k-points, bands at 4 k-points): 18 s on 4 vCPUs (Intel Xeon).", "Our DFT code, r²SCAN DFPT Γ-point phonons, permittivity and Born charges with their ground state (9 atoms, 80 k-points, further k-points of its own for the field's response): 38 s on 16 vCPUs (AMD EPYC).", "Our DFT code, r²SCAN DFPT Γ-point phonons with their ground state (9 atoms, 288 k-points): 74 s on 16 vCPUs (Intel Xeon).", "pydefect, finite-size charge corrections, 16 runs: 2 to 6 s each on 4 vCPUs (AMD EPYC), summing to 59 s.", "Its runs, timed or not, include those on the perfect crystal, and any on an element, but not those behind its hull of competing phases."]}}